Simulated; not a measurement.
{"formula": "La4Sb3S", "space_group": "P2/c", "property": "Bader charges", "method": {"name": "r²SCAN+rVV10, with Bader's analysis of the density", "program": "our DFT code", "known_error": "In our tests on over 100 crystals, our DFT code's and VASP's mean charges of an element differed by 0.01 e in the median, and by about 0.3 e at most, in perchlorates, where our DFT code's match a calculation with all the electrons."}, "notes": ["A Bader charge is not an oxidation state: in a salt it's usually smaller, and in an alloy it also counts how the atoms share the space.", "Our own script averages the atoms' charges, and gives any maximum of the density on a bond between two like atoms of a non-metal or metalloid to those atoms.", "Electrons between the atoms, as in an electride, count as an atom's unless the density has a maximum there.", "The values leave out spin–orbit coupling."], "values": {"mean_charges_e": {"La": 1.6, "Sb": -1.64, "S": -1.47}, "mean_basin_volumes_Å3": {"La": 24.2, "Sb": 43.3, "S": 32.8}}, "structure": {"cell": {"a": 7.802, "b": 9.027, "c": 7.811, "beta": 109.43}, "sites": [["La", "4g", 0.2542, 0.131, 0.0064], ["La", "4g", 0.2607, 0.381, 0.4985], ["Sb", "2e", 0, 0.1265, 0.25], ["Sb", "2e", 0, 0.6236, 0.25], ["Sb", "2f", 0.5, 0.8731, 0.25], ["S", "2f", 0.5, 0.3782, 0.25]], "relaxed_in": "r²SCAN+rVV10", "starting_structure": "a calculated one from the Alexandria database"}, "ground_state": {"method": "r²SCAN+rVV10", "program": "our DFT code", "energy_above_hull_meV_per_atom": 29, "magnetic_order": "none"}, "run_times": {"this_property": ["Our DFT code, r²SCAN+rVV10 single point with Bader charges (16 atoms, 192 k-points): 37 s on 16 vCPUs (AMD EPYC)."]}}